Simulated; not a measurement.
{"formula": "BaAg2SiTe3S", "space_group": "Cm", "property": "Pockels effect", "method": {"name": "r²SCAN perturbation theory for χ⁽²⁾, the Raman tensors and the Born charges, and r²SCAN+rVV10 finite displacements for the vibrations at Γ, in a clamped cell at 0 K and at low optical frequency", "program": "The DFT code, with our own scripts for combining those by Veithen, Gonze and Ghosez's formula", "known_error": "The error of these figures isn't known, since our tests against measurement counted no such run."}, "notes": ["A direction in square brackets is a lattice vector's.", "The values leave out spin–orbit coupling.", "The remaining notes are on the crystal's structure and ground state.", "r²SCAN+rVV10 puts Cu's and Ag's filled d levels too high, so such a compound's gap is typically 0.6 to 1.1 eV too narrow, and can close."], "caution": "Some of these results are doubtful; see the notes after them.", "values": {"largest_r_pm_per_V": null, "largest_n3r_pm_per_V": null, "largest_n3r_over_the_permittivity_along_the_field_pm_per_V": null}, "structure": {"cell": {"a": 8.87, "b": 10.448, "c": 6.552, "beta": 129.08}, "sites": [["Ag", "4b", 0, 0.24, 0], ["Ba", "2a", 0.4491, 0, 0.4528], ["Si", "2a", -0.0065, 0, 0.5405], ["Te", "2a", 0.6488, 0, 0.1205], ["Te", "4b", 0.1441, 0.1975, 0.5181], ["S", "2a", 0.0182, 0, 0.8829]], "relaxed_in": "r²SCAN+rVV10", "starting_structure": "a calculated one from the Open Quantum Materials Database"}, "ground_state": {"method": "r²SCAN+rVV10", "program": "dft", "energy_above_hull_meV_per_atom": 59, "magnetic_order": "none"}, "notes_on_the_results": {"notes": ["This run failed a check, so its figures are only in these notes, as calculated, and aren't given as values. A polar vibration, at 9 cm⁻¹, is too near zero to tell whether the crystal would distort, since for such a vibration a real frequency under 20 cm⁻¹ can't be told from an imaginary one. That vibration's kinetic energy is 78% Ag and 15% Te. The polar vibrations' springs are so weak, above all that of the one at 9 cm⁻¹, that an error of 0.06 eV/Å² in the force constants could change the result by more than a quarter.", "The electrons' response keeps r²SCAN's own gap, which is about 0.9 eV on its k-mesh, though a mesh can miss the band edges. The cell is clamped, as above its acoustic resonances, so the part that a piezoelectric strain adds is left out.", "r in pm/V, with its electrons' and its ions' parts in brackets, and x along a, y along b and z normal to both: r₄₂ = −4.58 (+0.30, −4.88), r₅₃ = +3.54 (+2.54, +1.01), r₃₁ = +1.94 (+2.12, −0.18), r₂₁ = −1.73 (−0.62, −1.11), r₆₂ = −1.68 (−0.78, −0.91), r₁₃ = +1.53 (+1.01, +0.52), and the other independent entries are smaller.", "The largest coefficient for any polarisation of the light and direction of the field is 5.24 pm/V, for light polarised at θ = 49° from z and φ = 52° from x, and a field at θ = 62° from z and φ = −78° from x. The clamped permittivity along that field is 16.9.", "Of that coefficient, taken as positive, the electrons give +1.35 pm/V and the ions +3.89. The ions' largest parts come from the vibrations at 9 cm⁻¹ (+2.89 pm/V, with its kinetic energy 78% on Ag and 15% on Te) and 98 cm⁻¹ (+0.80 pm/V, with 45% on Te, 33% on Ba and 21% on Ag). With the force constants stiffer by an assumed error of 0.06 eV/Å², the largest r would be about 3.34 pm/V. With them as much softer, it could change far more.", "The electrons' refractive index n at low frequency is 2.560 for light polarised at θ = 75° from z and φ = 180° from x; 2.817 at θ = 15° from z and φ = 0° from x; 2.853 along b (x lies along a, and z is normal to a and b). A field E changes the refractive index n by −n³rE/2.", "The product n³r reaches 117 pm/V, for about the same light and field as r.", "The ratio of n³r to the clamped permittivity along the field reaches 7.94 pm/V, for light polarised along [101] and a field at θ = 32° from z and φ = 0° from x. There n is 2.756, the clamped permittivity is 12.4, and r is 4.71 pm/V, of which the electrons give +3.89 pm/V and the ions +0.82. The ions' largest parts come from the vibrations at 153 cm⁻¹ (+0.68 pm/V, with its kinetic energy 50% on Te, 33% on S and 14% on Ag) and 79 cm⁻¹ (−0.22 pm/V, with 37% on Te, 35% on Ba and 13% on Ag)."]}, "run_times": {"this_property": ["r²SCAN DFPT Raman tensors and χ⁽²⁾ with their ground state (8 atoms, 4×4×4 k-mesh, 7×7×7 k-mesh for the density and further k-points of its own for the field's response): 22 min on 16 vCPUs (Intel Xeon).", "r²SCAN+rVV10 finite-difference Γ-point phonons with their ground state, 2 runs (8 atoms): 2.1 min (105 k-points) and 5.5 min (392 k-points) on 16 vCPUs.", "r²SCAN DFPT permittivity and Born charges with their ground state (8 atoms, 105 k-points, 324-point k-mesh for the density and further k-points of its own for the field's response): 3.3 min on 16 vCPUs (Intel Xeon).", "Together these used 8.7 vCPU-hours."]}}